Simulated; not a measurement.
{"material": "Hg₀.₃₇₅Zn₀.₆₂₅S₀.₃₁₂₅Te₀.₆₈₇₅/In₀.₈₁₂₅Ga₀.₁₈₇₅P₀.₅Sb₀.₅ on GaSb(110)", "family": "junctions between semiconductors of different families", "design": {"substrate": "GaSb", "face": "110", "first": "Hg0.375Zn0.625S0.3125Te0.6875", "second": "In0.8125Ga0.1875P0.5Sb0.5"}, "junction": "Hg₀.₃₇₅Zn₀.₆₂₅S₀.₃₁₂₅Te₀.₆₈₇₅/In₀.₈₁₂₅Ga₀.₁₈₇₅P₀.₅Sb₀.₅ on GaSb(110)", "substrate": "GaSb", "face": "110", "method": "VASP. Each layer is strained to the substrate's lattice and relaxed in r²SCAN+rVV10. Its band edges are HSE06's, plus the shift that spin–orbit coupling gives the valence edge in r²SCAN. A superlattice of the two, relaxed in r²SCAN, lines them up. An alloy's conduction edge is the centre of its lowest unfolded valley. Its valence edge comes from the centre of its cell's three top levels, split again by the standard three-band formula, with its parents' calculated splitting under this strain and the cell's own strength of spin–orbit coupling.", "check_against_measurements": {"summary": "Against 14 measured junctions between families, the barrier for holes missed by 0.38 eV on average and by up to 0.75. Ten have germanium or its tin alloy as one side, six of them from one laboratory, and all ten steps came out too large in size. Only two join a III–V to a II–VI, and both came out about 0.2 eV too small. The other two, with silicon and copper chloride, came out 0.6 eV too small, and silicon-rich layers were left out of these rules after that was seen. Ten were measured on (001), where the offset depends on the interface's make-up, and all were calculated on (110). Barriers for electrons missed by 0.34 on average, their changes were no better than predicting none, and the gaps weren't scored.", "properties": {"barrier for holes": {"bar": "missed, with values 0.38 eV off on average against a bar of 0.34, though its error in a change is 0.17 where predicting no change has 0.49", "least_change_taken_as_resolved": "0.65 eV"}}, "failed": {"barrier for electrons": "an error in a change of 0.34 eV, against a bar of 0.17 and 0.33 for predicting no change"}}, "limits": "The atoms are at rest and the interfaces abrupt. Each layer is taken as coherent and uniform, whether or not it could be grown so. This method's gaps are mostly too small, by up to about 0.3 eV in cubic III–V compounds, 0.5 in cubic II–VI ones and 0.9 in ZnO, so it can close a narrow gap that is really open. Real interfaces between families mix and dope each other, which is left out. Against the centre of the top levels in cells of 256 atoms, in r²SCAN without spin–orbit coupling, an alloy's valence edge was mostly within 0.04 eV, but up to 0.12 too low in alloys of very unlike anions, whose highest, partly localised level lay up to 0.18 above it. The small cell also mixes the valleys, so the conduction edge can lie 0.3 eV above the cell's lowest level, and is then uncertain by about 0.1.", "definition": "A barrier is the step in energy that a carrier meets in passing from the first layer into the second, as the mean of the superlattice's two interfaces. For electrons it is the second layer's conduction edge less the first's, and for holes the first layer's valence edge less the second's.", "barriers_eV": {"HSE06": {"electrons": 0.056, "holes": -0.352}, "HSE06 with spin–orbit coupling": {"electrons": 0.056, "holes": -0.318}}, "alignment_as_calculated": "of type II, with electrons in the first layer and holes in the second, whose edges lie 0.51 eV apart (within the method's error of touching), though its smaller barrier is near enough to zero for the method's error to change the type", "first_layer": {"material": "Hg0.375Zn0.625S0.3125Te0.6875", "cell": "one special quasirandom structure of 32 atoms", "unstrained_a_by_Vegards_law_A": 6.042, "mean_strain_in_plane_percent": 1.11, "strain_along_growth_axis_percent": -0.77, "mean_tensile_stress_in_plane_GPa": 1.2, "mean_bond_lengths_A": {"Hg–S": 2.627, "Hg–Te": 2.799, "Zn–S": 2.409, "Zn–Te": 2.647}, "band_gap_eV": {"HSE06": 1.003, "HSE06 with spin–orbit coupling": 0.825}, "HSE06_valleys_above_conduction_edge_eV": {"Γ": [0.0], "L": [1.15, 1.15, 1.26, 1.29], "X": [1.9, 1.89, 1.86], "Δ": [1.91, 1.91, 1.87]}, "splitting_of_top_two_valence_bands_from_its_parents_under_this_strain_eV": 0.071, "small_cells_own_highest_level_above_the_valence_edge_eV": 0.053, "structure_before_relaxing": {"cell_A": [[8.639, 0.0, 0.0], [0.0, 12.218, 0.0], [0.0, 0.0, 8.488]], "symbols": ["Hg", "Te", "Hg", "S", "Zn", "Te", "Hg", "Te", "Hg", "S", "Zn", "Te", "Hg", "Te", "Zn", "S", "Zn", "Te", "Zn", "Te", "Zn", "Te", "Zn", "Te", "Hg", "S", "Zn", "Te", "Zn", "S", "Zn", "Te"], "positions_A": [[0.0, 0.0, 1.061], [0.0, 1.527, 3.183], [2.16, 3.054, 3.183], [2.16, 4.582, 1.061], [0.0, 0.0, 5.305], [0.0, 1.527, 7.427], [2.16, 3.054, 7.427], [2.16, 4.582, 5.305], [0.0, 6.109, 1.061], [0.0, 7.636, 3.183], [2.16, 9.164, 3.183], [2.16, 10.691, 1.061], [0.0, 6.109, 5.305], [0.0, 7.636, 7.427], [2.16, 9.164, 7.427], [2.16, 10.691, 5.305], [4.32, 0.0, 1.061], [4.32, 1.527, 3.183], [6.48, 3.054, 3.183], [6.48, 4.582, 1.061], [4.32, 0.0, 5.305], [4.32, 1.527, 7.427], [6.48, 3.054, 7.427], [6.48, 4.582, 5.305], [4.32, 6.109, 1.061], [4.32, 7.636, 3.183], [6.48, 9.164, 3.183], [6.48, 10.691, 1.061], [4.32, 6.109, 5.305], [4.32, 7.636, 7.427], [6.48, 9.164, 7.427], [6.48, 10.691, 5.305]]}, "structure_after_relaxing": {"cell_A": [[8.639, 0.0, 0.0], [0.0, 12.218, 0.0], [0.0, 0.0, 8.479]], "symbols": ["Hg", "Te", "Hg", "S", "Zn", "Te", "Hg", "Te", "Hg", "S", "Zn", "Te", "Hg", "Te", "Zn", "S", "Zn", "Te", "Zn", "Te", "Zn", "Te", "Zn", "Te", "Hg", "S", "Zn", "Te", "Zn", "S", "Zn", "Te"], "positions_A": [[-0.039, -0.197, 1.018], [-0.049, 1.465, 3.282], [2.186, 3.125, 3.027], [2.187, 4.792, 1.078], [0.206, -0.244, 5.307], [-0.023, 1.513, 7.291], [2.218, 3.21, 7.525], [2.303, 4.836, 5.247], [0.111, 6.347, 1.178], [0.036, 7.911, 3.243], [2.169, 9.099, 3.362], [2.289, 10.468, 1.072], [-0.109, 6.164, 5.205], [0.02, 7.914, 7.375], [2.385, 9.181, 7.214], [2.207, 10.6, 5.275], [4.34, -0.137, 1.087], [4.357, 1.376, 3.189], [6.428, 2.986, 3.238], [6.534, 4.514, 1.074], [4.164, -0.224, 5.277], [4.354, 1.364, 7.416], [6.43, 3.004, 7.35], [6.24, 4.636, 5.277], [4.315, 6.237, 1.194], [4.306, 7.816, 3.331], [6.483, 8.947, 3.255], [6.331, 10.41, 1.082], [4.299, 6.52, 5.286], [4.28, 7.748, 7.29], [6.238, 9.041, 7.344], [6.478, 10.63, 5.279]]}}, "second_layer": {"material": "In0.8125Ga0.1875P0.5Sb0.5", "cell": "one special quasirandom structure of 32 atoms", "unstrained_a_by_Vegards_law_A": 6.125, "mean_strain_in_plane_percent": -0.26, "strain_along_growth_axis_percent": -0.14, "mean_tensile_stress_in_plane_GPa": -0.2, "mean_bond_lengths_A": {"Ga–P": 2.409, "Ga–Sb": 2.658, "In–P": 2.575, "In–Sb": 2.787}, "band_gap_eV": {"HSE06": 0.707, "HSE06 with spin–orbit coupling": 0.563}, "HSE06_valleys_above_conduction_edge_eV": {"Γ": [0.0], "L": [0.66, 0.66, 0.68, 0.68], "Δ": [1.14, 1.16, 1.01], "X": [1.14, 1.15, 1.01]}, "splitting_of_top_two_valence_bands_from_its_parents_under_this_strain_eV": 0.02, "small_cells_own_highest_level_above_the_valence_edge_eV": 0.086, "structure_before_relaxing": {"cell_A": [[8.639, 0.0, 0.0], [0.0, 12.218, 0.0], [0.0, 0.0, 8.676]], "symbols": ["In", "Sb", "In", "P", "In", "Sb", "In", "P", "In", "P", "In", "Sb", "In", "Sb", "Ga", "P", "Ga", "P", "In", "Sb", "In", "Sb", "In", "P", "Ga", "P", "In", "Sb", "In", "P", "In", "Sb"], "positions_A": [[0.0, 0.0, 1.084], [0.0, 1.527, 3.253], [2.16, 3.054, 3.253], [2.16, 4.582, 1.084], [0.0, 0.0, 5.422], [0.0, 1.527, 7.591], [2.16, 3.054, 7.591], [2.16, 4.582, 5.422], [0.0, 6.109, 1.084], [0.0, 7.636, 3.253], [2.16, 9.164, 3.253], [2.16, 10.691, 1.084], [0.0, 6.109, 5.422], [0.0, 7.636, 7.591], [2.16, 9.164, 7.591], [2.16, 10.691, 5.422], [4.32, 0.0, 1.084], [4.32, 1.527, 3.253], [6.48, 3.054, 3.253], [6.48, 4.582, 1.084], [4.32, 0.0, 5.422], [4.32, 1.527, 7.591], [6.48, 3.054, 7.591], [6.48, 4.582, 5.422], [4.32, 6.109, 1.084], [4.32, 7.636, 3.253], [6.48, 9.164, 3.253], [6.48, 10.691, 1.084], [4.32, 6.109, 5.422], [4.32, 7.636, 7.591], [6.48, 9.164, 7.591], [6.48, 10.691, 5.422]]}, "structure_after_relaxing": {"cell_A": [[8.639, 0.0, 0.0], [0.0, 12.218, 0.0], [0.0, 0.0, 8.65]], "symbols": ["In", "Sb", "In", "P", "In", "Sb", "In", "P", "In", "P", "In", "Sb", "In", "Sb", "Ga", "P", "Ga", "P", "In", "Sb", "In", "Sb", "In", "P", "Ga", "P", "In", "Sb", "In", "P", "In", "Sb"], "positions_A": [[0.009, -0.003, 1.05], [0.049, 1.586, 3.306], [2.317, 3.213, 3.219], [2.317, 4.746, 1.129], [0.223, -0.221, 5.439], [0.062, 1.649, 7.5], [2.233, 3.37, 7.596], [2.206, 4.649, 5.362], [0.173, 6.134, 1.204], [0.052, 7.572, 3.286], [2.196, 9.01, 3.337], [2.284, 10.629, 1.027], [0.006, 6.004, 5.301], [0.109, 7.696, 7.548], [2.358, 9.135, 7.454], [2.277, 10.469, 5.46], [4.27, 0.137, 1.27], [4.24, 1.512, 3.219], [6.298, 3.056, 3.334], [6.357, 4.757, 1.086], [4.179, -0.036, 5.279], [4.278, 1.498, 7.635], [6.431, 3.219, 7.404], [6.408, 4.68, 5.329], [4.155, 6.258, 1.079], [4.268, 7.485, 3.162], [6.456, 8.845, 3.207], [6.327, 10.721, 1.157], [4.281, 6.143, 5.396], [4.153, 7.547, 7.629], [6.251, 9.015, 7.629], [6.453, 10.58, 5.365]]}}, "superlattice_before_relaxing": {"cell_A": [[8.639, 0.0, 0.0], [0.0, 12.218, 0.0], [0.0, 0.0, 34.258]], "symbols": ["Hg", "Te", "Hg", "S", "Zn", "Te", "Hg", "Te", "Hg", "S", "Zn", "Te", "Hg", "Te", "Zn", "S", "Zn", "Te", "Zn", "Te", "Zn", "Te", "Zn", "Te", "Hg", "S", "Zn", "Te", "Zn", "S", "Zn", "Te", "Hg", "Te", "Hg", "S", "Zn", "Te", "Hg", "Te", "Hg", "S", "Zn", "Te", "Hg", "Te", "Zn", "S", "Zn", "Te", "Zn", "Te", "Zn", "Te", "Zn", "Te", "Hg", "S", "Zn", "Te", "Zn", "S", "Zn", "Te", "In", "Sb", "In", "P", "In", "Sb", "In", "P", "In", "P", "In", "Sb", "In", "Sb", "Ga", "P", "Ga", "P", "In", "Sb", "In", "Sb", "In", "P", "Ga", "P", "In", "Sb", "In", "P", "In", "Sb", "In", "Sb", "In", "P", "In", "Sb", "In", "P", "In", "P", "In", "Sb", "In", "Sb", "Ga", "P", "Ga", "P", "In", "Sb", "In", "Sb", "In", "P", "Ga", "P", "In", "Sb", "In", "P", "In", "Sb"], "positions_A": [[8.601, 12.021, 1.018], [8.591, 1.465, 3.282], [2.186, 3.125, 3.027], [2.187, 4.792, 1.078], [0.206, 11.974, 5.307], [8.616, 1.513, 7.291], [2.218, 3.21, 7.525], [2.303, 4.836, 5.247], [0.111, 6.347, 1.178], [0.036, 7.911, 3.243], [2.169, 9.099, 3.362], [2.289, 10.468, 1.072], [8.531, 6.164, 5.205], [0.02, 7.914, 7.375], [2.385, 9.181, 7.214], [2.207, 10.6, 5.275], [4.34, 12.081, 1.087], [4.357, 1.376, 3.189], [6.428, 2.986, 3.238], [6.534, 4.514, 1.074], [4.164, 11.994, 5.277], [4.354, 1.364, 7.416], [6.43, 3.004, 7.35], [6.24, 4.636, 5.277], [4.315, 6.237, 1.194], [4.306, 7.816, 3.331], [6.483, 8.947, 3.255], [6.331, 10.41, 1.082], [4.299, 6.52, 5.286], [4.28, 7.748, 7.29], [6.238, 9.041, 7.344], [6.478, 10.63, 5.279], [8.601, 12.021, 9.497], [8.591, 1.465, 11.762], [2.186, 3.125, 11.506], [2.187, 4.792, 9.558], [0.206, 11.974, 13.786], [8.616, 1.513, 15.77], [2.218, 3.21, 16.005], [2.303, 4.836, 13.726], [0.111, 6.347, 9.657], [0.036, 7.911, 11.723], [2.169, 9.099, 11.841], [2.289, 10.468, 9.551], [8.531, 6.164, 13.684], [0.02, 7.914, 15.854], [2.385, 9.181, 15.693], [2.207, 10.6, 13.754], [4.34, 12.081, 9.566], [4.357, 1.376, 11.669], [6.428, 2.986, 11.717], [6.534, 4.514, 9.553], [4.164, 11.994, 13.756], [4.354, 1.364, 15.895], [6.43, 3.004, 15.829], [6.24, 4.636, 13.756], [4.315, 6.237, 9.673], [4.306, 7.816, 11.81], [6.483, 8.947, 11.735], [6.331, 10.41, 9.561], [4.299, 6.52, 13.765], [4.28, 7.748, 15.769], [6.238, 9.041, 15.823], [6.478, 10.63, 13.758], [0.009, 12.215, 18.009], [0.049, 1.586, 20.264], [2.317, 3.213, 20.177], [2.317, 4.746, 18.087], [0.223, 11.997, 22.397], [0.062, 1.649, 24.459], [2.233, 3.37, 24.555], [2.206, 4.649, 22.32], [0.173, 6.134, 18.163], [0.052, 7.572, 20.244], [2.196, 9.01, 20.296], [2.284, 10.629, 17.986], [0.006, 6.004, 22.26], [0.109, 7.696, 24.506], [2.358, 9.135, 24.413], [2.277, 10.469, 22.419], [4.27, 0.137, 18.229], [4.24, 1.512, 20.177], [6.298, 3.056, 20.293], [6.357, 4.757, 18.044], [4.179, 12.182, 22.238], [4.278, 1.498, 24.593], [6.431, 3.219, 24.363], [6.408, 4.68, 22.288], [4.155, 6.258, 18.038], [4.268, 7.485, 20.121], [6.456, 8.845, 20.165], [6.327, 10.721, 18.115], [4.281, 6.143, 22.354], [4.153, 7.547, 24.588], [6.251, 9.015, 24.587], [6.453, 10.58, 22.323], [0.009, 12.215, 26.659], [0.049, 1.586, 28.914], [2.317, 3.213, 28.827], [2.317, 4.746, 26.737], [0.223, 11.997, 31.047], [0.062, 1.649, 33.109], [2.233, 3.37, 33.205], [2.206, 4.649, 30.97], [0.173, 6.134, 26.813], [0.052, 7.572, 28.894], [2.196, 9.01, 28.946], [2.284, 10.629, 26.636], [0.006, 6.004, 30.91], [0.109, 7.696, 33.156], [2.358, 9.135, 33.062], [2.277, 10.469, 31.069], [4.27, 0.137, 26.879], [4.24, 1.512, 28.827], [6.298, 3.056, 28.942], [6.357, 4.757, 26.694], [4.179, 12.182, 30.887], [4.278, 1.498, 33.243], [6.431, 3.219, 33.013], [6.408, 4.68, 30.937], [4.155, 6.258, 26.688], [4.268, 7.485, 28.771], [6.456, 8.845, 28.815], [6.327, 10.721, 26.765], [4.281, 6.143, 31.004], [4.153, 7.547, 33.237], [6.251, 9.015, 33.237], [6.453, 10.58, 30.973]]}, "superlattice_after_relaxing": {"cell_A": [[8.639, 0.0, 0.0], [0.0, 12.218, 0.0], [0.0, 0.0, 34.258]], "symbols": ["Hg", "Te", "Hg", "S", "Zn", "Te", "Hg", "Te", "Hg", "S", "Zn", "Te", "Hg", "Te", "Zn", "S", "Zn", "Te", "Zn", "Te", "Zn", "Te", "Zn", "Te", "Hg", "S", "Zn", "Te", "Zn", "S", "Zn", "Te", "Hg", "Te", "Hg", "S", "Zn", "Te", "Hg", "Te", "Hg", "S", "Zn", "Te", "Hg", "Te", "Zn", "S", "Zn", "Te", "Zn", "Te", "Zn", "Te", "Zn", "Te", "Hg", "S", "Zn", "Te", "Zn", "S", "Zn", "Te", "In", "Sb", "In", "P", "In", "Sb", "In", "P", "In", "P", "In", "Sb", "In", "Sb", "Ga", "P", "Ga", "P", "In", "Sb", "In", "Sb", "In", "P", "Ga", "P", "In", "Sb", "In", "P", "In", "Sb", "In", "Sb", "In", "P", "In", "Sb", "In", "P", "In", "P", "In", "Sb", "In", "Sb", "Ga", "P", "Ga", "P", "In", "Sb", "In", "Sb", "In", "P", "Ga", "P", "In", "Sb", "In", "P", "In", "Sb"], "positions_A": [[8.634, 12.157, 0.982], [8.594, 1.421, 3.371], [2.196, 3.054, 2.977], [2.195, 4.705, 1.026], [0.202, 11.907, 5.365], [8.613, 1.455, 7.34], [2.212, 3.169, 7.499], [2.306, 4.772, 5.213], [0.116, 6.374, 1.163], [0.038, 7.856, 3.293], [2.178, 9.008, 3.404], [2.25, 10.417, 1.079], [8.527, 6.086, 5.249], [0.02, 7.842, 7.418], [2.385, 9.11, 7.235], [2.203, 10.539, 5.305], [4.296, 12.069, 1.043], [4.344, 1.289, 3.222], [6.415, 2.903, 3.281], [6.462, 4.619, 1.25], [4.161, 11.933, 5.331], [4.346, 1.311, 7.464], [6.425, 2.941, 7.384], [6.227, 4.571, 5.316], [4.237, 6.423, 0.953], [4.293, 7.754, 3.346], [6.472, 8.879, 3.332], [6.375, 10.47, 1.223], [4.297, 6.464, 5.298], [4.271, 7.672, 7.321], [6.23, 8.958, 7.39], [6.473, 10.568, 5.342], [8.603, 11.942, 9.526], [8.579, 1.4, 11.779], [2.17, 3.077, 11.552], [2.18, 4.715, 9.578], [0.198, 11.906, 13.799], [8.652, 1.572, 15.696], [2.26, 3.312, 16.203], [2.284, 4.784, 13.778], [0.111, 6.274, 9.705], [0.035, 7.858, 11.761], [2.172, 9.034, 11.856], [2.297, 10.406, 9.575], [8.548, 6.182, 13.781], [0.007, 7.925, 15.99], [2.401, 9.219, 15.799], [2.201, 10.525, 13.775], [4.334, 12.04, 9.623], [4.349, 1.326, 11.742], [6.427, 2.933, 11.729], [6.524, 4.46, 9.575], [4.161, 11.904, 13.812], [4.34, 1.379, 15.912], [6.421, 3.024, 15.839], [6.263, 4.623, 13.739], [4.297, 6.167, 9.743], [4.299, 7.755, 11.885], [6.48, 8.887, 11.751], [6.318, 10.353, 9.591], [4.292, 6.441, 13.842], [4.25, 7.635, 15.934], [6.159, 9.062, 15.947], [6.469, 10.537, 13.79], [-0.024, 12.164, 17.974], [0.052, 1.632, 20.17], [2.325, 3.262, 20.202], [2.32, 4.835, 18.154], [0.239, 12.055, 22.321], [0.074, 1.688, 24.405], [2.238, 3.417, 24.552], [2.213, 4.697, 22.331], [0.114, 6.128, 18.165], [0.053, 7.604, 20.222], [2.203, 9.047, 20.24], [2.314, 10.688, 17.966], [0.018, 6.056, 22.249], [0.116, 7.759, 24.477], [2.361, 9.195, 24.381], [2.283, 10.508, 22.375], [4.316, 0.13, 18.284], [4.272, 1.586, 20.161], [6.324, 3.136, 20.288], [6.378, 4.634, 17.906], [4.182, 12.229, 22.199], [4.279, 1.541, 24.556], [6.44, 3.255, 24.357], [6.422, 4.732, 22.291], [4.251, 6.215, 18.086], [4.307, 7.534, 20.095], [6.485, 8.918, 20.11], [6.299, 10.667, 17.968], [4.292, 6.189, 22.327], [4.162, 7.611, 24.542], [6.26, 9.074, 24.537], [6.465, 10.643, 22.275], [0.009, 12.256, 26.608], [0.053, 1.653, 28.847], [2.329, 3.258, 28.769], [2.32, 4.816, 26.708], [0.22, 12.101, 31.001], [0.052, 1.634, 33.147], [2.218, 3.345, 33.146], [2.219, 4.657, 30.929], [0.169, 6.197, 26.777], [0.048, 7.614, 28.872], [2.19, 9.063, 28.934], [2.287, 10.674, 26.614], [0.01, 5.984, 30.841], [0.119, 7.673, 33.055], [2.31, 9.144, 32.954], [2.263, 10.567, 31.035], [4.279, 0.174, 26.828], [4.246, 1.562, 28.759], [6.296, 3.105, 28.933], [6.357, 4.81, 26.682], [4.162, 12.302, 30.853], [4.269, 1.485, 33.263], [6.423, 3.199, 33.036], [6.401, 4.69, 30.966], [4.163, 6.323, 26.634], [4.27, 7.545, 28.716], [6.459, 8.907, 28.811], [6.334, 10.757, 26.733], [4.281, 6.172, 30.91], [4.178, 7.676, 33.032], [6.323, 9.036, 33.099], [6.448, 10.708, 30.926]]}, "run_times": ["r²SCAN+rVV10 relaxation of a strained layer in VASP, 2 runs (32 atoms): 3,605 to 7,838 s each on 16 vCPUs (AMD EPYC).", "r²SCAN and HSE06 levels of a strained layer in VASP, 2 runs (32 atoms): 1,912 to 2,086 s each on 16 vCPUs (AMD EPYC, Intel Xeon).", "r²SCAN levels of a strained layer, without and with spin–orbit coupling, in VASP, 2 runs (32 atoms): 933 to 1,218 s each on 16 vCPUs (AMD EPYC).", "r²SCAN relaxation of the superlattice in VASP (128 atoms): 3,765 s on 60 vCPUs (Intel Xeon)."]}